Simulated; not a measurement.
{"formula": "Fr2TlLaCl6", "space_group": "Fm-3m", "property": "refractive index and optical absorption", "method": {"name": "r²SCAN+rVV10 by independent particles, moved to HSE06's gap, without excitons, local fields, phonons or spin–orbit coupling", "program": "dft", "known_error": "In our tests on 54 crystals with direct gaps over 1.2 eV, it missed the refractive index measured below the gap by 3% on average, while Abbe numbers were about a quarter too high, and absorption near the edge was often only half the measured."}, "notes": ["If p, d or f levels of Tl form a band edge, spin–orbit coupling mixes them, which can brighten a weak or forbidden transition, though not one that parity forbids. r²SCAN+rVV10 misplaces the f levels of La, so the transitions from or to them are unreliable.", "The onsets rest on HSE06's gap, which is too narrow in such halides, and leave out excitons, which lower a real edge and so take back part of that error. In our tests on five, that gap lay from 1.5 eV under the measured edge of absorption to 0.3 above it.", "In our tests on five halides of Tl or Pb, HSE06's gap with the coupling was 0.4 to 1.0 eV narrower than the measured one.", "The remaining notes are on the crystal's structure and ground state.", "Nearly all the compounds of Fr from which the hull is built are copies of like elements' compounds, so a missing competing phase is likelier than usual.", "Without spin–orbit coupling, the gap in r²SCAN+rVV10 of a halide of Tl or Pb is typically about 10% too narrow.", "With spin–orbit coupling a gap in r²SCAN+rVV10 is usually too narrow, so it needn't be nearer the real one than the gap without."], "caution": "Some of these results are doubtful; see the notes after them.", "structure": {"cell": {"a": 11.544}, "sites": [["Fr", "8c", 0.25, 0.25, 0.25], ["Tl", "4a", 0, 0, 0], ["La", "4b", 0.5, 0.5, 0.5], ["Cl", "24e", 0.2613, 0, 0]], "relaxed_in": "r²SCAN+rVV10", "starting_structure": "a guess, made by putting other elements into a known structure and scaling its cell"}, "values": {"refractive_index_at_long_wavelengths": 1.72, "electronic_permittivity": 2.96, "refractive_index_at_589_nm": 1.75, "abbe_number": 32, "onset_of_direct_absorption_at_1_per_μm_eV": 5.05, "onset_above_band_gap_eV": 0.4, "onset_of_direct_absorption_at_10_per_μm_eV": 5.23, "direct_absorption_at_589_nm_per_μm": 0, "efficiency_of_an_ideal_solar_cell_0.5_μm_thick_by_direct_absorption_percent": 0.0}, "ground_state": {"method": "r²SCAN+rVV10", "program": "dft", "energy_above_hull_meV_per_atom": 58, "magnetic_order": "none"}, "notes_on_the_results": {"notes": ["Every transition is moved up by 0.73 eV, which makes the least direct gap 4.88 eV, as in HSE06. The band gap in HSE06 is 4.65 eV, and without phonons nothing is absorbed between the two.", "The transition across r²SCAN+rVV10's least direct gap, at L, is forbidden or nearly so: its Kane energy 2|p|²/m is under 0.01 eV. The first transition at that point whose mean Kane energy is 1 eV or more lies 0.42 eV higher.", "Up to 12 eV, the mean ε₂, smoothed by 0.1 eV, has 5 peaks, of which the lowest in energy and the most prominent are 1.0 at 5.4 eV, 4.6 at 7.3 eV, 2.8 at 9.5 eV and 2.2 at 10.2 eV.", "Spin–orbit coupling, which is left out, narrows the least direct gap by 0.25 eV, and may move the onsets by as much."]}, "run_times": {"this_property": ["HSE06 single point with band energies (10 atoms, 16 k-points, bands at 2 k-points): 22 s on 16 vCPUs (Intel Xeon).", "r²SCAN+rVV10 single point with independent-particle optics, 2 runs (10 atoms, 4×4×4 k-mesh): 47 s (1 k-point for the optics, 42 empty bands) and 4.1 min (77 empty bands, k·p interpolation between the k-points) on 4 vCPUs (Intel Xeon).", "Together these used 26 vCPU-minutes."]}}